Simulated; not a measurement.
{"formula": "Cs2SrCaBr6", "space_group": "Fm-3m", "property": "band gap", "method": {"name": "HSE06, without phonons or spin–orbit coupling, but for the values that name the coupling", "program": "dft"}, "structure": {"cell": {"a": 11.561}, "sites": [["Cs", "8c", 0.25, 0.25, 0.25], ["Sr", "4a", 0, 0, 0], ["Ca", "4b", 0.5, 0.5, 0.5], ["Br", "24e", 0.2555, 0, 0]], "relaxed_in": "r²SCAN+rVV10", "starting_structure": "a calculated one from the Alexandria database"}, "values": {"band_gap_eV": 5.56, "gap_type": "direct", "valence_top_at": "Γ", "conduction_bottom_at": "Γ", "least_direct_gap_eV": 5.56, "band_gap_with_spin_orbit_eV": 5.46}, "ground_state": {"method": "r²SCAN+rVV10", "program": "dft", "energy_above_hull_meV_per_atom": 22, "band_gap_eV": 5.01, "magnetic_order": "none"}, "notes_on_the_results": {"notes": ["The gap with spin–orbit coupling is HSE06's, less the 0.10 eV that the coupling takes from the gap in r²SCAN on this structure."], "on_the_method": {"known_error": "In our tests on ten ionic halides to which it gave 4 to 6 eV, HSE06 was 1.1 to 2.6 eV narrower than the measured band gap."}}, "run_times": {"this_property": ["HSE06 single point with band energies (10 atoms, 16 k-points, bands at 2 k-points): 13 s on 16 vCPUs (Intel Xeon).", "r²SCAN single point, 2 runs (10 atoms): 8 s (3×3×3 k-mesh) and 10 s (5×5×5 k-mesh) on 4 vCPUs (Intel Xeon).", "r²SCAN single point with band energies, 2 runs (10 atoms, 3×3×3 k-mesh): 9 s (bands at 2 k-points) and 21 s (bands at 22 k-points) on 4 vCPUs (Intel Xeon).", "r²SCAN+SOC single point with band energies (10 atoms, 3×3×3 k-mesh, with a search for the band edges over many further k-points): 8 s on 16 vCPUs (Intel Xeon).", "Together these used 8.8 vCPU-minutes.", "Of these, the runs added for a study of the band edges with spin–orbit coupling (methods run: r²SCAN, r²SCAN+SOC) used 5.3 vCPU-minutes.", "A calculation may also rest on runs that weren't added for it."]}}